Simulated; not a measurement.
{"formula": "Sc3PdAl3Si2", "space_group": "P-62m", "property": "optical response and colour of a metal", "method": {"name": "r²SCAN", "program": "dft", "known_error": "In our tests on 21 metals, its reflectance near 633 nm missed the measured one by 4 percentage points in the median, but by 19 to 28 in copper, TiN and AuAl₂, and in an earlier test by 38 in VN."}, "notes": ["The spectrum is that of independent particles, without local fields or spin–orbit coupling. The free electrons' damping isn't calculated, but taken as 0.1 eV. The transitions between bands are smeared by 0.1 eV, and their lifetimes, which would smooth peaks and dips, are left out.", "A reflectance is a flat surface's at normal incidence, and the colour is that of its mirror reflection in daylight. They and ε are means over polarisations. The film is free-standing and has that mean ε, and the sunlight is AM1.5G. The sphere is far smaller than the wavelength, and a value for a range is a mean over photon energy. The dip is the lowest clear local minimum from 390 to 750 nm, and its place is only rough.", "The lowest plasmon is taken as the first energy at which ε₁ rises through zero with an ε₂ under 2, or under 5 if that zero is sharp. The strongest peak of energy loss can lie far higher. Over 8 eV ε₁ often grazes zero, so the plasmon can be many eV wide, and another zero could have counted. Its energy hasn't been tested against measurement."], "structure": {"cell": {"a": 6.61, "c": 4.059}, "sites": [["Sc", "3f", 0.4208, 0, 0], ["Pd", "1a", 0, 0, 0], ["Al", "3g", 0.7569, 0, 0.5], ["Si", "2d", "1/3", "2/3", 0.5]], "relaxed_in": "r²SCAN", "starting_structure": "a calculated one from the Open Quantum Materials Database"}, "values": {"unscreened_plasma_energy_of_free_electrons_eV": 3.16, "least_unscreened_plasma_energy_over_polarisations_eV": 2.59, "polarisation_of_plasmon_and_onset": "across c", "lowest_plasmon_eV": 15.84, "interband_onset_eV": null, "reflectance_percent": {"450 nm": 50, "550 nm": 52, "633 nm": 51, "650 nm": 50}, "permittivity_at_633_nm": {"ε1": 9.7, "ε2": 22}, "dip_in_reflectance": {"wavelength_nm": 390, "reflectance_percent": 46}, "interband_ε2": {"0.5 eV": 34, "0.75 eV": 16, "1 eV": 23, "1.25 eV": 23, "1.5 eV": 23, "2 eV": 23, "3 eV": 15, "5 eV": 9.2}, "colour_CIELAB": {"L*": 78, "a*": -1, "b*": 3, "C*": 3}, "sunlight_absorbed_by_an_opaque_piece_percent": 48, "daylight_through_a_10_nm_film_percent": 20, "width_of_hyperbolic_range_eV": 0.0, "absorption_of_a_small_sphere_in_water_um2_per_um3": {"400 to 700 nm": 12, "700 to 1350 nm": 4.5}, "mean_interband_ε2_from_800_to_2500_nm": 22}, "ground_state": {"method": "r²SCAN", "program": "dft", "energy_above_hull_meV_per_atom": 0, "magnetic_order": "none"}, "notes_on_the_results": {"notes": ["The free electrons' plasma energy is 3.16 eV (3.4 across c and 2.6 along c). The plasmon is given for light polarised across c, where the crystal conducts best. That polarisation's ε₁ first rises through zero at 0.82 eV, but with an ε₂ of 17 that is too damped to count as a plasmon. The lowest zero that is sharp, or has little loss, is the plasmon at 15.84 eV.", "Up to 8 eV, the mean ε₂ of the transitions between bands has a local peak of 25 at 1.2 eV. For light polarised across c, the ε₂ of the transitions between bands is already over 1 at 0.3 eV, the lowest energy that is looked at, so no onset is given. A clear window, in which it stays under 1 just above the plasmon, is looked for only where the plasmon lies under 5 eV.", "The absorption of a small sphere of it in water has no strong, clear peak between 0.5 and 5 eV, but rises to 55 μm² per μm³ by 5 eV. The sphere's plasmon needs ε₁ near −3.5 and a small ε₂.", "From 3.40 eV to 3.92 eV, ε₁ is negative for one polarisation and positive for another, and that is the widest of several such stretches. But to count as hyperbolic it has to be larger in size than ε₂ in both, and no such range is 0.05 eV wide. Within that stretch it comes nearest at 3.63 eV, where ε is −1.7 + 16i across c and 2.1 + 19i along c."]}, "run_times": {"this_property": ["r²SCAN single point with independent-particle optics (9 atoms, 539 k-points, 66 empty bands): 16 min on 4 vCPUs (AMD EPYC)."]}}